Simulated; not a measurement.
{"formula": "SrIr2Ga3", "space_group": "Cmcm", "property": "orbital make-up of the electronic states", "method": {"name": "r²SCAN, with Löwdin's projections of the states", "program": "our DFT code", "known_error": "In our tests on 61 crystals, our DFT code and VASP agreed within 0.05 eV on a centre and 1 point on a share nine times in ten, but another choice of orbitals often changes a share by 10 to 60% of itself, and typically moves a centre by 0.1 eV, or by 0.3 for an early metal's d and 0.7 for a metal's p."}, "notes": ["Our DFT code projects the states on free atoms' orbitals, made orthogonal by Löwdin's method, and our own script averages over energy, so counts and shares are approximate.", "A shell's centre is the mean energy of the middle 80% of its filled states, over all its element's atoms, and its marks are the means around their 10% and 90% points. Its count includes its share of the bonds, so a formally empty shell has one too.", "Energies are from the Fermi level, and states are counted down to −12 eV, or −17 for Ga 4s and Ga 4p. A shell may have gaps between its marks, so its centre is a mean and needn't be a level. Weight in a distant band can pull a mark far out, and the centre too.", "Densities of states are of both spins, and are converged to about 5%, except beside narrow peaks and in dips. Those at the Fermi level are averaged over about 0.1 eV, so beside a steep edge they take in its tail.", "The rest of the states lies in shells that aren't named, such as most elements' outer s, or in no orbital, as between the atoms. Most metals' empty p shells aren't projected on, so their neighbours' counts and shares take in part of that weight.", "The empty d shell of Sr is projected on for the shares, and not for the counts.", "The d shell of Sr is wide enough to take in part of the neighbours' states, so its weight at the Fermi level can be too high.", "These states are calculated without spin–orbit coupling, which would split Ir 5d."], "values": {"filled_shells": {"Ir 5d": {"electrons_per_atom": 8.1, "centre_eV": -2.89, "lower_mark_eV": -5.3, "upper_mark_eV": -1.1}, "Ga 4s": {"electrons_per_atom": 1.1, "centre_eV": -7.24, "lower_mark_eV": -9.8, "upper_mark_eV": -2.9}, "Ga 4p": {"electrons_per_atom": 2.3, "centre_eV": -3.64, "lower_mark_eV": -7.8, "upper_mark_eV": -0.8}}, "states_at_the_fermi_level_per_eV_per_atom": 0.35, "mean_states_per_eV_per_atom_in_ranges_from_the_fermi_level": {"−1.5 to 0 eV": 0.55, "−0.3 to 0 eV": 0.37, "0 to 0.3 eV": 0.33, "0 to 1.5 eV": 0.33}, "shares_at_the_fermi_level_percent": {"Ir 5d": 39, "Ga 4p": 33, "Sr 4d": 17, "Ga 4s": 4, "the rest": 8}, "states_at_the_fermi_level_per_eV_per_atom_of_its_element": {"Sr 4d": 0.36, "Ir 5d": 0.41, "Ga 4s": 0.028, "Ga 4p": 0.23}}, "structure": {"cell": {"a": 10.163, "b": 7.833, "c": 5.659}, "sites": [["Sr", "4c", 0, 0.16, 0.25], ["Ir", "8e", 0.2991, 0, 0], ["Ga", "4c", 0, 0.5634, 0.25], ["Ga", "8g", 0.1903, 0.7808, 0.25]], "relaxed_in": "r²SCAN", "starting_structure": "a calculated one from the Open Quantum Materials Database"}, "ground_state": {"method": "r²SCAN", "program": "our DFT code", "energy_above_hull_meV_per_atom": 0, "magnetic_order": "none"}, "notes_on_the_results": {"notes": ["Within 1.5 eV of the Fermi level the density of states, per eV and atom and averaged over about 0.1 eV, is highest (0.90) at −1.30 eV. Within 1.5 eV of the Fermi level it is lowest (0.23) at +1.25 eV."]}, "run_times": {"this_property": ["Our DFT code, r²SCAN single point with density of states, 2 runs (12 atoms, 252 k-points, 1,452-point k-mesh for the density of states): 37 to 39 s each on 16 vCPUs (AMD EPYC).", "Of these, the runs added for the analysis of the shells (methods run: r²SCAN) used 9.9 vCPU-minutes.", "Of these, the runs added for the analysis of the Fermi level (methods run: r²SCAN) used 10 vCPU-minutes.", "A calculation may also rest on runs that weren't added for it."]}}